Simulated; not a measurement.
{"formula": "SrSn2F11", "space_group": "Cmmm", "property": "magnetocrystalline anisotropy and orbital moments", "method": {"name": "r²SCAN with spin–orbit coupling, by second variation with a local stand-in for r²SCAN's exchange–correlation kernel in the spins' response", "program": "dft", "known_error": "Our tests hardly cover such a crystal, and so don't give its error."}, "notes": ["These values belong to the calculated collinear order, which may well not be the real one, and another order would have others.", "Orbital moments are means over a site's atoms, within atomic spheres, in second variation, and positive where parallel to the atom's spin.", "The finest k-mesh has 216 points, with 259 empty bands and a smearing of 0.05 eV.", "The anisotropy is for 0 K, and includes the dipolar energy. We haven't tested the orbital moments against measurements.", "An element's sites are numbered as they come in the structure.", "The remaining notes are on the crystal's structure and ground state.", "Where the moments lie on non-metals, the gap in r²SCAN can be far narrower than a hybrid functional's.", "r²SCAN can choose the wrong magnetic order, or give one to a crystal that really has none."], "caution": "Some of these results are doubtful; see the notes after them.", "values": {"anisotropy_constant_MJ_per_m3": 0.027, "anisotropy_energy_meV_per_magnetic_atom": 0.042, "easy_axis": "b", "direction_is_clear_of_the_known_error": false, "orbital_moments_μB": {"spins along b": {"F1": 0.0}, "spins along c": {"F1": 0.01}}}, "structure": {"cell": {"a": 7.819, "b": 11.157, "c": 5.564}, "sites": [["Sr", "2a", 0, 0, 0], ["Sn", "4f", 0.25, 0.25, 0.5], ["F", "2c", 0.5, 0, 0.5], ["F", "4j", 0, 0.3065, 0.5], ["F", "16r", 0.1865, 0.1342, 0.2555]], "relaxed_in": "r²SCAN", "starting_structure": "a calculated one from the Alexandria database"}, "ground_state": {"method": "r²SCAN", "program": "dft", "energy_above_hull_meV_per_atom": 41, "magnetic_order": "ferromagnetic", "kind_of_order_is_decided_in_this_method": false}, "notes_on_the_results": {"notes": ["These values may be far off, even in sign, since it is an insulator in which F's moment isn't that of a d shell.", "Spin–orbit coupling is added to the collinear state by second variation. In r²SCAN the spin moments within atomic spheres are F1 0.84, F2 0.07 μB. Without spin–orbit coupling, and on a rough k-mesh, the gap is about 2.5 eV.", "The easiest direction comes out as b. Spins along c cost 0.042 meV per magnetic atom more, and along a, the hardest, 0.042. The barrier between the first two is K = 0.0275 MJ/m³. K is less than semilocal functionals usually miss by in an insulator, so which direction is easier isn't settled.", "In meV per magnetic atom, the energy along c less that along b is made of +0.0398 from spin–orbit coupling in second variation and +0.0018 from the dipolar fields of every atom's moment, an anion's too (without a sample's shape). Half the change in each element's spin–orbit energy is Sr +0.0000, Sn +0.0005, F +0.0396. That splits what two elements cause together equally between them, and would add up to the first part if second order were exact.", "The remaining notes are on the crystal's structure and ground state.", "The crystal's relaxation moved far from the starting structure.", "The crystal's relaxation began in space group Ibam with 28 atoms in the primitive cell, and ended within 0.03 Å of the higher symmetry of space group Cmmm.", "The magnetic order is undecided, since the lowest states are too close to rank with confidence."]}, "run_times": {"this_property": ["r²SCAN single point with force-theorem magnetic anisotropy, 2 runs (28 atoms, 3×3×3 k-mesh, spin-polarised): 43 s and 2.5 min (6×6×6 k-mesh for the non-self-consistent bands) on 16 vCPUs (AMD EPYC).", "pymatgen, Ewald sums of magnetic dipoles: 1 s on 4 vCPUs (AMD EPYC).", "Together these used 51 vCPU-minutes."]}}